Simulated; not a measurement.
{"material": "bilayer Nb₂Se", "family": "van der Waals bilayers", "design": {"layer": "Nb2Se"}, "joint": "bilayer Nb₂Se", "method": "Two layers in vacuum, at 0 K, with their atoms and lattice relaxed in r²SCAN+rVV10 (PAW, 500 eV, and 700 eV for the lattice). They are also pressed up to 1.2 Å closer and relaxed again, and the lower minimum is kept. Stiffnesses are those between the layers' centres of mass, with each plane of atoms free to move as a whole, and that for shear is the mean of two directions. The parted layers keep the joint's lattice. Where a crystal has two unlike gaps that alternate, only one is calculated. Band gaps are found on a k-mesh, where any spin–orbit shift is r²SCAN's, and any shift to HSE06 is interpolated from a mesh that may be coarser. Energies and forces have no spin–orbit coupling or dipole correction. No other stacking, magnetic order or charge-density wave is sought.", "check_against_measurements": {"summary": "Against the shear modes of few-layer graphene, hBN and 18 stacks of chalcogenides, measured by Raman scattering or pump and probe, the mean shear stiffness was 38% off in a change between two of them, and it met the check's bar only without Bi₂Te₃ (Zhao et al., 2014), which had been set aside beforehand. It was too low in every case, and by 26 to 62% in the tellurides, among them MnBi₂Te₄ (Bartram et al., 2022), the only magnet or ternary, and one crystal's softer direction was threefold off (Froehlicher et al., 2017). Against breathing modes the normal stiffness was too low in 17 of 20 crystals, and most of its error is from Bi₂Te₃ and MnBi₂Te₄, whose measurements others contradict. The gap was 0.15 Å wider on average than 26 bulk crystals' (Crystallography Open Database), or 0.08 Å without the four whose outermost atoms are pnictogens. The work of separation missed its bar, and at 0.19 J/m² off in a change did no better than predicting none.", "properties": {"shear stiffness": {"bar": "met", "least_change_taken_as_resolved": "40%"}, "normal stiffness": {"bar": "missed, with an error in a change of 76% on all 20 crystals, against a bar of 28%, and 104% for predicting no change", "least_change_taken_as_resolved": "80%"}, "gap between the layers": {"bar": "missed, with an error in a change of 0.33 Å, against a bar of 0.15, and 0.64 for predicting no change", "least_change_taken_as_resolved": "0.35 Å"}}, "failed": {"work of separation": "an error in a change of 0.19 J/m², against a bar of 0.10 and 0.19 for predicting no change"}}, "start": "The layers began as they lie in a library's structure of the crystal, which a learned potential had relaxed. The library doesn't list that structure as measured. Their gap began at 3.10 Å. Once relaxed, they were pressed 1.0 Å closer and relaxed again, which led to the same energy, within 0.002 J/m².", "spins": "The calculation has no spin polarisation.", "k_mesh": [16, 16], "values": {"normal_stiffness_GPa_per_nm": 75.9, "breathing_mode_per_cm": 23.6, "breathing_mode_share_of_rigid_motion": 1.0, "shear_stiffness_GPa_per_nm": 31.9, "shear_modes_per_cm": [14.9, 14.9], "gap_between_outermost_nuclei_angstrom": 2.772, "nearest_atoms": "Se–Se", "nearest_distance_angstrom": 3.66, "work_of_separation_J_per_m2": 0.541, "rigid_pull_angstrom_and_J_per_m2": [[-0.3535, 0.0745], [-0.1735, 0.0155], [0.0065, 0.0], [0.1865, 0.0134], [0.3665, 0.0446], [0.5465, 0.0855], [0.7265, 0.1301], [0.9065, 0.1745], [1.0865, 0.2166]], "one_layer_as_it_lies_in_the_joint": {"method": "HSE06 plus r²SCAN's spin–orbit shift", "band_gap_eV": 0}, "bilayer": {"method": "HSE06 plus r²SCAN's spin–orbit shift", "band_gap_eV": 0}}, "structure_before_relaxing": {"lattice_angstrom": [[3.4119, 0.0, 0.0], [0.0, 3.4119, 0.0], [0.0, 0.0, 32.4]], "symbols": ["Nb", "Nb", "Se", "Nb", "Nb", "Se", "Nb", "Nb", "Se", "Nb", "Nb", "Se"], "positions_angstrom": [[1.706, 0.0, 8.598], [0.0, 1.706, 10.276], [0.0, 1.706, 7.423], [1.706, 0.0, 11.799], [0.0, 1.706, 13.477], [1.706, 0.0, 14.651], [1.706, 0.0, 18.923], [0.0, 1.706, 20.601], [0.0, 1.706, 17.749], [1.706, 0.0, 22.124], [0.0, 1.706, 23.802], [1.706, 0.0, 24.977]], "layer": [0, 0, 0, 0, 0, 0, 1, 1, 1, 1, 1, 1]}, "structure": {"lattice_angstrom": [[3.3865, 0.0, 0.0], [0.0, 3.3865, 0.0], [0.0, 0.0, 32.4]], "symbols": ["Nb", "Nb", "Se", "Nb", "Nb", "Se", "Nb", "Nb", "Se", "Nb", "Nb", "Se"], "positions_angstrom": [[1.693, 0.0, 8.82], [0.0, 1.693, 10.471], [0.0, 1.693, 7.637], [1.693, 0.0, 11.982], [0.0, 1.693, 13.65], [1.693, 0.0, 14.811], [1.693, 0.0, 18.743], [0.0, 1.693, 20.411], [0.0, 1.693, 17.583], [1.693, 0.0, 21.923], [0.0, 1.693, 23.573], [1.693, 0.0, 24.757]], "layer": [0, 0, 0, 0, 0, 0, 1, 1, 1, 1, 1, 1]}, "run_times": ["r²SCAN+rVV10 relaxation of the lattice in the DFT code, 2 runs (12 atoms): 141 to 233 s each on 16 vCPUs (AMD EPYC, Intel Xeon).", "r²SCAN+rVV10 relaxation (12 atoms): 15 s on 16 vCPUs (Intel Xeon).", "r²SCAN+rVV10 relaxation, 2 runs (6 atoms): 75 to 76 s each on 4 vCPUs (Intel Xeon).", "r²SCAN+rVV10 single points, 7 runs (12 atoms): 63 to 582 s each on 16 vCPUs (AMD EPYC, Intel Xeon).", "r²SCAN+rVV10 band edges, 4 runs (6 to 12 atoms): 3 to 18 s each on 16 vCPUs (AMD EPYC, Intel Xeon).", "r²SCAN spin–orbit band edges, 2 runs (6 to 12 atoms): 68 to 181 s each on 16 vCPUs (Intel Xeon).", "HSE06 band edges, 2 runs (6 to 12 atoms): 35 to 90 s each on 16 vCPUs (Intel Xeon)."]}